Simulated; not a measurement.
{"property": "XPS core-level shifts at a defect", "host": "α-Al₂O₃", "formula": "Al2O3", "space_group": "R-3c", "defect": "C on a site of O next to Ga on a site of Al", "symbol": "C_O–Ga_Al(-2)", "charge": -2, "series": ["Core-level shifts of C in α-Al₂O₃", "Core-level shifts of Ga in α-Al₂O₃", "Core-level shifts of the host's atoms around a guest on a site of O next to Ga on a site of Al in α-Al₂O₃"], "method": "Every value is calculated by DFT, and not measured, in the plane-wave PAW program VASP 6.6.1. The cell has 190 sites, on a lattice from r²SCAN in our DFT code, with one mean-value k-point, a cutoff of 410 eV, a finer grid for the density than usual and the PAW files Al_GW, C, Ga_d_GW and O. The start is the lowest state of this charge in an earlier search of many sites, shapes and spins, in r²SCAN and HSE06. Its relaxation is in the meta-GGA r²SCAN, as a closed shell. That state's bonds, charges and core levels are used to choose at most three atoms, within 5.5 Å of the defect. On that structure, r²SCAN, the screened hybrid HSE06 and the GGA PBEsol give each one's binding energy as the difference of two total energies (ΔSCF), without and with a whole core hole. Its electron leaves the cell, the valence electrons relax, and the atoms and the other core electrons are held. The hole has no spin, and there is no spin–orbit coupling. Such an energy holds a constant of the PAW file, so only its shift is given, from a reference in the same supercell. Our own code aligns each cell with the perfect one by its far atoms' core levels, and takes out the potential of a charged defect's images, as Kumagai and Oba's point charges (Phys. Rev. B 89, 195205) in the crystal's calculated static permittivity. Bader charges are from critic2, with the smooth valence density summed in the whole density's basins, so they can differ from all-electron ones. The warm-ups start from neutral atoms' density, which in a charged cell draws a harmless warning from VASP's mixer (BRMIX).", "definitions": "A positive shift is to a higher binding energy. It's that between two peaks of one sample, with one Fermi level, in the limit of few defects. A defect that moves the Fermi level also moves all the peaks together, which isn't counted. A charged defect's own potential is counted, with no screening by free carriers or by a nearby defect of the other sign. The initial-state part is from the Kohn–Sham core level in the ground state, and the screening part is the rest, which is negative where the electrons screen the hole better than at the reference. The final state is the one that an SCF with a closed shell reached, and there are no satellites, widths or intensities. Few atoms lie beside a dilute defect, so a shift doesn't show that its peak could be seen. A small v is a vacancy.", "lab_check": "This method missed its lab check, whose mark was a mean miss of 25%. On 36 shifts of a host's atom with one or two known bonds changed, r²SCAN's mean miss was 0.63 eV, or 56% of the measured shifts' mean size (59% in HSE06 and 52% in PBEsol). Of the 34 that were measured at 0.3 eV or more, it gave 33 the right sign and 1 almost no shift, but it gave the smaller shift of Si–H in silicon the wrong sign. All are lines of O, C, Si, Ge or As, so no metal's line was checked, and none was measured at a lone defect in a bulk crystal. They are of the same bond at a surface, at an interface or in a film, where its strain, screening and charge differ. Our shift was too large in 13 of the 14 where our defect was charged (mostly O–H), and too small in 15 of the 22 where it was neutral. On 6 shifts between two forms of a guest, mostly in heavily doped or implanted samples, r²SCAN's mean miss was 2.55 eV (89%), with every sign right. Most of that miss is from two shifts in SiO₂ between forms of opposite charge, which it made about 2.5 times too large.", "known_error": "In our tests in r²SCAN, a cell about twice as large moved 35 shifts at 16 charged defects by a mean 0.02 eV (1.5% of their mean size) and at most 0.08, and 12 shifts at 6 neutral ones by a mean 0.04 eV (6%) and at most 0.15, at a deep defect in silicon. A cutoff of 600 eV with harder PAW files for the light elements moved 20 shifts by a mean 0.01 eV (0.7%). Like atoms' core levels in the perfect cells differ by up to 0.04 eV, and mostly by under 0.01, so a shift of under 0.1 eV means little. Searching 61 defects again, with three times the random moves, found a lower state at 7 of their 183 stable charges (4%).", "notes": ["In our tests on a few gas molecules, the frozen core of this PAW file for Al put two Al 2p shifts a mean 0.15 eV (12%) off all-electron ΔSCF's in PySCF."], "lines": [{"line": "C 1s", "atom": "C2", "which": "the defect's own C", "neighbours_in_r²SCAN": "1 Ga at 1.86 Å and 4 Al at 1.88 to 2.01 Å", "Bader_charge_in_r²SCAN_e": -2.59, "against": "the line of C_Al(+1) in the same crystal", "note": "With the hole in the reference the lowest empty level lies only 0.16 eV in r²SCAN and 0.13 eV in PBEsol above the highest filled one, at this k-point. So some charge may have fallen towards that hole, or another final state may lie close by, and this shift is less sure.", "shift_eV": {"r²SCAN": -12.32, "HSE06": -12.61, "PBEsol": -11.43}, "agreement_between_methods": "The three methods agree on the sign. They span 1.18 eV, or 10% of their mean size.", "parts_in_r²SCAN_eV": {"initial_state": -11.61, "screening": -0.71}, "alignment_and_images_included_in_r²SCAN_eV": -0.94, "reference_sites_in_r²SCAN": [{"neighbours": "3 O at 1.30 Å", "Bader_charge_e": 2.35}]}, {"line": "Ga 2p", "atom": "Ga3", "which": "the defect's own Ga", "neighbours_in_r²SCAN": "1 C at 1.86 Å and 5 O at 1.90 to 2.26 Å", "Bader_charge_in_r²SCAN_e": 1.7, "against": "the line of Ga_Al(0) in the same crystal", "shift_eV": {"r²SCAN": -1.68, "HSE06": -1.69, "PBEsol": -1.6}, "agreement_between_methods": "The three methods agree on the sign. They span 0.09 eV, or 5% of their mean size.", "parts_in_r²SCAN_eV": {"initial_state": -1.34, "screening": -0.34}, "alignment_and_images_included_in_r²SCAN_eV": -0.65, "reference_sites_in_r²SCAN": [{"neighbours": "6 O at 1.90 to 2.05 Å", "Bader_charge_e": 1.98}]}, {"line": "Al 2p", "atom": "Al1", "which": "part of the defect itself, on no site of Al's own or sharing one", "neighbours_in_r²SCAN": "3 O at 1.77 to 1.84 Å and 1 C at 1.99 Å", "Bader_charge_in_r²SCAN_e": 2.46, "against": "the line of Al in the perfect crystal", "shift_eV": {"r²SCAN": -1.47, "HSE06": -1.44, "PBEsol": -1.38}, "agreement_between_methods": "The three methods agree on the sign. They span 0.09 eV, or 6% of their mean size.", "parts_in_r²SCAN_eV": {"initial_state": -1.24, "screening": -0.23}, "alignment_and_images_included_in_r²SCAN_eV": -0.65, "reference_sites_in_r²SCAN": [{"neighbours": "6 O at 1.86 to 1.97 Å", "Bader_charge_e": 2.52}]}], "structure_in_r²SCAN": {"shape": "One Al lies between the sites, with 3 O at 1.77 to 1.84 Å and 1 C at 1.99 Å. One C lies on a 4-fold site of O, with 1 Ga at 1.86 Å and 4 Al at 1.88 to 2.01 Å. One Ga lies on a 6-fold site of Al, with 1 C at 1.86 Å and 5 O at 1.90 to 2.26 Å. A 6-fold site of Al is empty, 1.38 Å from the Al, 3.23 Å from the C and 3.63 Å from the Ga.", "largest_force_eV_per_Å": 0.03, "triplet_above_the_closed_shell_at_this_structure_and_k_point_eV": 5.6, "nearest_and_most_shifted_atoms": {"columns": "atom, x, y and z (Å from the defect's middle), Bader charge (e), and initial-state shift (eV; Al 2p, C 1s, Ga 2p and O 1s) from its own site in the perfect crystal, or for one of the defect's own atoms from its reference", "rows": ["Al1 -0.696 0.567 -0.274 +2.46 -1.24", "C2 -0.159 -0.643 1.218 -2.59 -11.61", "Ga3 1.633 -0.647 0.703 +1.70 -1.34", "O4 0.952 0.751 -0.898 -1.65 -1.12", "O5 -1.808 -0.714 -0.835 -1.70 -0.80", "O6 -1.495 2.171 -0.693 -1.69 -0.41", "Al7 -0.781 0.739 2.334 +2.48 -1.38", "O8 2.614 -2.130 1.383 -1.59 -0.47", "O9 2.430 0.970 1.388 -1.59 -0.61", "Al10 -0.729 -2.075 0.012 +2.49 -1.46", "Al11 -0.806 -1.944 2.603 +2.50 -1.11", "O12 3.078 -0.666 -0.802 -1.61 -0.75", "O13 0.000 -0.612 -3.084 -1.66 -1.94", "O14 -2.329 0.724 -3.084 -1.66 -1.86", "O15 -0.015 2.070 -3.098 -1.65 -1.89", "O16 0.847 -1.979 -0.942 -1.65 -1.38", "Al17 -0.779 0.719 -4.096 +2.53 -1.39"]}, "references": {"C_Al(+1)": "One C lies 0.86 Å from a 6-fold site of Al, with 3 O at 1.30 Å.", "Ga_Al(0)": "One Ga lies on a 6-fold site of Al, with 6 O at 1.90 to 2.05 Å."}, "primitive_cell_Å": ["-4.7596 0.0000 0.0000", "2.3798 -4.1219 0.0000", "-2.3798 1.3740 4.3321"], "supercell_matrix": [[-2, -3, -1], [0, 2, -1], [3, 0, -1]], "nearest_image_Å": 12.7}, "run_times": ["r²SCAN relaxation in VASP, with core levels and a triplet's single point, 3 runs (190 atoms): 518 to 1,253 s each on 16 vCPUs (AMD EPYC, Intel Xeon).", "r²SCAN relaxation of the perfect cell in VASP, with core levels (190 atoms): 185 s on 16 vCPUs (Intel Xeon).", "r²SCAN single point in VASP, and its Bader charges in critic2, 4 runs (190 atoms): 299 to 488 s each on 16 vCPUs (AMD EPYC, Intel Xeon).", "r²SCAN single points without a core hole and with each, in VASP, from a semilocal warm-up, 5 runs (190 atoms): 357 to 930 s each on 16 vCPUs (AMD EPYC).", "HSE06 single point without a core hole, in VASP, from a semilocal warm-up, 4 runs (190 atoms): 898 to 1,388 s each on 16 vCPUs (AMD EPYC, Intel Xeon).", "HSE06 single point with a core hole, in VASP, from a semilocal warm-up, 7 runs (190 atoms): 877 to 1,306 s each on 16 vCPUs (AMD EPYC, Intel Xeon).", "PBEsol single points without a core hole and with each, in VASP, from a semilocal warm-up, 5 runs (190 atoms): 172 to 597 s each on 16 vCPUs (AMD EPYC, Intel Xeon).", "PBEsol single point without a core hole, in VASP, from a semilocal warm-up (190 atoms): 137 s on 16 vCPUs (AMD EPYC)."]}